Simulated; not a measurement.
{"material": "amorphous SiO₂/largely crystalline HfO₂ with an oxide layer of 50% Ga and 50% Zr", "family": "dipole layers between amorphous silica and largely crystalline hafnia", "design": {"dopant": "Zr", "codopant": "Ga", "share": 50}, "added_cations_1e14_per_cm2": {"Ga": 3.63, "Zr": 3.63}, "method": "Learned potentials made this structure. NEP89 quenched the two films, and PET-MAD relaxed them, and then, with every mass set to 25 u, melted the middle of the stack at 5000 K, held it at 3200 K for 4.5 ps, cooled it to 1400 K in 9 ps and then to 100 K, and relaxed it. r²SCAN at 500 eV (PAW, Γ point, dipole correction) then relaxed it for up to 12 steps, towards 0.12 eV/Å. Atoms tagged 0 stayed where the potentials put them, and those tagged 2 moved as one body. The undoped stacks' and crystalline oxides' values were calculated beforehand in the DFT code, with the same PAW files. A threshold shift is the vacuum step of a blank, which is the same stack with a layer of HfO₂, less this stack's.", "check_against_measurements": "This method missed its check: for six elements, differences between mean shifts were 0.32 V off, where 0.25 was allowed and predicting no change gives 0.44. That supports a large change's direction, and not its size. The other quantities are unchecked. No measured shift was compared for Ga. No measured shift was compared for Zr.", "limits": "There is no silicon channel, gate metal or fixed charge, and the layer was put at the interface by hand. The potentials have no explicit long-range electrostatics. PET-MAD's energies favour large dipoles more than r²SCAN's do, so it probably exaggerates differences between layers. The slab's free faces can set its gap. The melt's height is fixed by an assumed volume for each oxide, which the added thickness mostly repeats.", "note": "This is one small glass. Its step scatters from glass to glass by 0.6 to 1.2 V, depending on the layer, so only the mean of many is a prediction. A state's shares are as the DFT code divides it among the atoms, and another division would give other shares.", "zero_of_the_shifts": "The blank only adds HfO₂ to HfO₂, which should shift nothing, yet its vacuum step lies 0.26 ± 0.05 V from that of the stack with no layer, for an unknown cause. So the zero of these shifts is unsure by about that much, and those from the blank were mostly more negative than the measured ones.", "threshold_shift_of_all_cells_V": {"mean": 0.006, "standard_error": 0.062, "cells": 125, "mean_from_the_stack_with_no_layer": 0.278}, "r2SCAN": {"vacuum_step_hafnia_less_silica_eV": -2.44, "slab_gap_eV": 3.587, "highest_filled_state_shares": {"O": 0.95, "Si": 0.03, "Hf": 0.01, "Zr": 0.01, "Ga": 0.0}, "lowest_empty_state_shares": {"O": 0.43, "Si": 0.0, "Hf": 0.57, "Zr": 0.0, "Ga": 0.0}, "threshold_shift_V": 0.847, "largest_force_left_eV_per_angstrom": 0.08, "dopants": {"Ga": {"effective_coordination_number": 4.36, "oxygen_bond_angstrom": 1.893, "share_of_its_oxygens_on_Si": 0.13, "share_of_its_oxygens_on_Hf": 0.73}, "Zr": {"effective_coordination_number": 4.81, "oxygen_bond_angstrom": 2.06, "share_of_its_oxygens_on_Si": 0.39, "share_of_its_oxygens_on_Hf": 0.5}}, "Si_O_Si_bridges": 42, "oxygens_on_one_Si": 12, "O_O_bonds": 0}, "structure_from_the_learned_potentials": {"cell_angstrom": [10.5, 10.5, 29.0], "elements": "O O O Si O O Si O O Si Si Si O O Si Si O Si O Si O Si Si Si O O Si O Si O O O Si Si O O Si O O Si O O Si O O O O O O O O O O Si O Si Si O O Si O O O O O O O O Si O O O O O O O Hf Hf Hf Hf Hf Hf O Hf O Hf O O O O Hf O Hf O O O Hf O O Hf O O O O O O Hf Hf O O O O Hf Hf O O O O O O O O O O Hf O O O O O Hf Hf Hf Hf O Hf O Hf O O O O O Hf O O O Zr Ga O O Ga O O Zr Ga Zr O O O Zr O Ga O O O", "tags": "1001000010000011101111011111001000101000010000101111001100011000011101012112222121111112122211222211221111112121212121112122212122112222121212211111111111111111111111", "positions_angstrom": [[0.378, 1.869, 11.949], [1.394, 6.51, 7.602], [8.62, 4.161, 5.344], [1.107, 7.29, 11.234], [8.257, 10.079, 8.884], [5.277, 7.773, 5.816], [3.845, 8.242, 6.384], [9.301, 0.424, 6.783], [4.886, 8.343, 10.349], [4.896, 7.31, 9.095], [1.675, 0.043, 8.97], [8.517, 4.153, 8.472], [9.757, 8.275, 7.516], [2.667, 0.768, 7.933], [8.532, 10.023, 10.505], [6.957, 2.187, 11.262], [5.679, 1.858, 12.206], [6.628, 7.547, 6.67], [4.206, 5.948, 9.716], [0.805, 0.348, 11.678], [4.167, 1.823, 10.128], [8.745, 7.636, 12.314], [4.367, 3.67, 6.387], [3.882, 8.68, 11.62], [10.09, 10.06, 10.948], [8.362, 8.267, 13.754], [8.575, 4.756, 11.46], [2.314, 8.382, 11.181], [2.022, 5.938, 6.219], [6.277, 7.185, 8.237], [8.096, 8.586, 11.145], [3.202, 4.806, 6.253], [3.911, 0.792, 6.922], [8.727, 9.536, 7.434], [6.502, 2.647, 9.747], [3.847, 7.892, 7.988], [6.288, 6.014, 16.334], [3.892, 2.138, 5.964], [4.679, 3.568, 7.976], [0.535, 7.675, 8.322], [0.061, 2.708, 6.513], [7.756, 3.428, 11.922], [7.195, 4.681, 6.015], [7.486, 8.92, 6.602], [1.434, 8.998, 8.566], [0.747, 5.16, 5.502], [0.791, 1.428, 15.273], [3.81, 9.864, 6.142], [0.298, 7.12, 9.827], [7.797, 0.807, 11.146], [4.191, 7.701, 12.865], [3.09, 2.15, 12.627], [7.202, 4.192, 7.553], [10.064, 4.243, 6.164], [7.378, 7.111, 16.737], [3.354, 5.202, 10.886], [5.148, 2.332, 8.905], [7.341, 6.294, 5.954], [0.371, 0.977, 8.769], [4.203, 1.367, 11.694], [1.991, 0.317, 10.536], [2.702, 7.331, 5.63], [9.688, 4.899, 7.615], [8.979, 2.593, 8.589], [5.714, 4.137, 5.537], [10.125, 4.561, 11.809], [2.021, 5.979, 11.62], [8.338, 4.909, 9.862], [9.943, 1.676, 7.637], [2.507, 3.903, 10.464], [5.21, 1.019, 7.918], [4.148, 10.248, 11.984], [10.066, 0.935, 23.656], [1.21, 1.104, 18.077], [10.316, 5.002, 20.08], [1.317, 3.328, 21.64], [3.069, 4.745, 22.121], [1.317, 2.083, 23.227], [8.323, 7.327, 23.231], [0.925, 5.317, 15.743], [6.569, 4.746, 22.12], [7.367, 0.434, 17.854], [6.136, 1.626, 16.405], [8.166, 7.561, 19.449], [1.998, 9.23, 17.725], [3.15, 7.603, 16.955], [2.699, 6.412, 15.253], [8.328, 8.577, 21.648], [6.29, 4.424, 20.048], [1.318, 5.856, 21.84], [10.07, 9.992, 22.134], [1.32, 8.577, 21.647], [0.888, 1.816, 20.012], [3.338, 9.05, 15.45], [10.073, 8.624, 23.61], [3.068, 8.626, 23.604], [8.318, 2.08, 23.226], [3.066, 3.378, 23.596], [8.502, 9.032, 18.099], [4.731, 5.609, 19.174], [10.067, 3.376, 23.601], [4.818, 0.607, 21.837], [3.413, 7.244, 19.134], [9.837, 2.676, 19.26], [6.802, 4.516, 16.666], [4.32, 3.879, 15.072], [4.901, 8.834, 19.5], [4.163, 5.986, 13.881], [4.82, 5.86, 21.832], [10.399, 7.526, 12.29], [6.566, 3.377, 23.591], [2.952, 1.912, 19.8], [3.066, 9.994, 22.13], [8.283, 3.873, 19.437], [3.073, 6.183, 23.649], [6.604, 9.9, 19.82], [8.32, 0.604, 21.841], [2.989, 4.941, 20.041], [10.373, 7.774, 19.273], [10.346, 0.017, 20.026], [3.068, 0.937, 23.652], [8.3, 5.749, 18.838], [1.316, 0.605, 21.842], [4.816, 3.333, 21.637], [6.568, 9.994, 22.129], [3.389, 1.079, 15.325], [6.57, 6.183, 23.648], [5.851, 6.25, 14.795], [8.324, 3.328, 21.639], [8.321, 5.856, 21.837], [10.499, 9.638, 18.184], [4.967, 2.434, 19.585], [4.817, 2.083, 23.221], [4.821, 7.33, 23.227], [10.069, 6.182, 23.653], [10.07, 4.743, 22.125], [1.585, 6.176, 17.555], [1.32, 7.328, 23.232], [4.656, 0.692, 18.21], [6.571, 8.625, 23.601], [3.206, 9.794, 20.088], [4.819, 8.582, 21.645], [6.566, 0.937, 23.65], [1.255, 6.267, 19.541], [0.142, 3.829, 16.724], [9.214, 0.881, 17.375], [10.454, 9.27, 16.046], [1.601, 10.188, 14.998], [2.865, 0.307, 18.575], [6.866, 9.808, 16.186], [9.955, 6.534, 15.443], [5.45, 3.309, 16.425], [4.257, 4.921, 12.199], [6.98, 2.158, 19.024], [4.921, 10.363, 16.131], [0.042, 2.056, 16.789], [1.301, 3.582, 12.07], [8.095, 6.15, 12.144], [4.755, 8.801, 17.499], [4.846, 6.187, 17.199], [8.739, 8.128, 15.662], [1.252, 10.132, 13.07], [3.065, 2.683, 14.449], [4.592, 3.682, 18.16], [1.706, 4.024, 14.118], [6.122, 7.162, 19.622]]}, "structure_after_r2SCAN": {"cell_angstrom": [10.5, 10.5, 29.0], "elements": "O O O Si O O Si O O Si Si Si O O Si Si O Si O Si O Si Si Si O O Si O Si O O O Si Si O O Si O O Si O O Si O O O O O O O O O O Si O Si Si O O Si O O O O O O O O Si O O O O O O O Hf Hf Hf Hf Hf Hf O Hf O Hf O O O O Hf O Hf O O O Hf O O Hf O O O O O O Hf Hf O O O O Hf Hf O O O O O O O O O O Hf O O O O O Hf Hf Hf Hf O Hf O Hf O O O O O Hf O O O Zr Ga O O Ga O O Zr Ga Zr O O O Zr O Ga O O O", "tags": "1001000010000011101111011111001000101000010000101111001100011000011101012112222121111112122211222211221111112121212121112122212122112222121212211111111111111111111111", "positions_angstrom": [[0.391, 1.864, 11.951], [1.394, 6.51, 7.602], [8.62, 4.161, 5.344], [1.168, 7.258, 11.193], [8.257, 10.079, 8.884], [5.277, 7.773, 5.816], [3.845, 8.242, 6.384], [9.301, 0.424, 6.783], [4.924, 8.388, 10.292], [4.896, 7.31, 9.095], [1.675, 0.043, 8.97], [8.517, 4.153, 8.472], [9.757, 8.275, 7.516], [2.667, 0.768, 7.933], [8.556, 9.988, 10.485], [6.982, 2.141, 11.251], [5.706, 1.813, 12.207], [6.628, 7.547, 6.67], [4.203, 5.94, 9.631], [0.824, 0.351, 11.662], [4.169, 1.827, 10.132], [8.813, 7.6, 12.207], [4.367, 3.67, 6.387], [3.93, 8.657, 11.568], [10.107, 10.045, 10.965], [8.415, 8.381, 13.56], [8.604, 4.714, 11.448], [2.356, 8.367, 11.155], [2.022, 5.938, 6.219], [6.277, 7.185, 8.237], [8.168, 8.49, 10.994], [3.202, 4.806, 6.253], [3.911, 0.792, 6.922], [8.727, 9.536, 7.434], [6.513, 2.608, 9.747], [3.847, 7.892, 7.988], [6.613, 6.11, 15.905], [3.892, 2.138, 5.964], [4.679, 3.568, 7.976], [0.535, 7.675, 8.322], [0.061, 2.708, 6.513], [7.782, 3.386, 11.916], [7.195, 4.681, 6.015], [7.486, 8.92, 6.602], [1.434, 8.998, 8.566], [0.747, 5.16, 5.502], [1.387, 1.784, 14.98], [3.81, 9.864, 6.142], [0.324, 7.091, 9.813], [7.804, 0.747, 11.165], [4.313, 7.584, 12.693], [3.111, 2.109, 12.625], [7.202, 4.192, 7.553], [10.064, 4.243, 6.164], [7.636, 7.26, 16.293], [3.355, 5.133, 10.736], [5.148, 2.332, 8.905], [7.341, 6.294, 5.954], [0.371, 0.977, 8.769], [4.225, 1.345, 11.682], [2.011, 0.315, 10.527], [2.702, 7.331, 5.63], [9.688, 4.899, 7.615], [8.979, 2.593, 8.589], [5.714, 4.137, 5.537], [10.162, 4.521, 11.761], [2.092, 5.94, 11.536], [8.331, 4.898, 9.864], [9.943, 1.676, 7.637], [2.452, 3.87, 10.313], [5.21, 1.019, 7.918], [4.172, 10.223, 11.986], [10.513, 1.16, 23.224], [1.61, 1.314, 17.678], [10.727, 5.269, 19.663], [1.763, 3.553, 21.209], [3.516, 4.97, 21.69], [1.763, 2.307, 22.796], [8.769, 7.552, 22.8], [1.151, 5.573, 15.468], [7.015, 4.971, 21.689], [7.754, 0.666, 17.467], [6.493, 1.748, 16.041], [8.542, 7.843, 19.096], [2.437, 9.49, 17.227], [3.548, 7.749, 16.558], [2.964, 6.552, 14.977], [8.775, 8.801, 21.217], [6.771, 4.669, 19.623], [1.765, 6.08, 21.409], [10.516, 10.216, 21.702], [1.767, 8.802, 21.216], [1.344, 2.037, 19.602], [3.759, 9.147, 14.991], [10.519, 8.848, 23.179], [3.515, 8.85, 23.172], [8.764, 2.305, 22.794], [3.513, 3.603, 23.165], [8.909, 9.23, 17.681], [5.17, 5.827, 18.788], [10.514, 3.601, 23.17], [5.264, 0.832, 21.406], [3.838, 7.49, 18.731], [10.306, 2.923, 18.901], [7.137, 4.629, 16.314], [4.451, 3.906, 14.869], [5.293, 9.11, 19.052], [4.321, 5.831, 13.635], [5.266, 6.084, 21.401], [10.465, 7.476, 12.25], [7.012, 3.601, 23.16], [3.403, 2.149, 19.326], [3.513, 10.218, 21.699], [8.753, 4.153, 18.927], [3.52, 6.407, 23.218], [7.091, 10.051, 19.446], [8.767, 0.828, 21.41], [3.422, 5.189, 19.638], [10.797, 8.051, 18.916], [10.75, 0.264, 19.631], [3.514, 1.162, 23.221], [8.73, 6.059, 18.428], [1.762, 0.83, 21.412], [5.262, 3.558, 21.206], [7.014, 10.219, 21.698], [3.771, 1.172, 15.359], [7.016, 6.408, 23.217], [6.084, 6.179, 14.392], [8.77, 3.553, 21.208], [8.767, 6.081, 21.406], [10.916, 9.847, 17.821], [5.447, 2.61, 19.216], [5.263, 2.308, 22.79], [5.268, 7.554, 22.796], [10.515, 6.406, 23.222], [10.516, 4.968, 21.694], [1.93, 6.408, 17.235], [1.766, 7.553, 22.801], [5.22, 0.75, 17.996], [7.017, 8.85, 23.17], [3.572, 10.037, 19.645], [5.266, 8.806, 21.214], [7.012, 1.161, 23.219], [1.678, 6.559, 19.191], [0.279, 4.08, 16.424], [9.594, 1.128, 16.99], [10.816, 9.559, 15.737], [2.021, 10.31, 14.848], [3.329, 0.582, 18.086], [7.368, 10.0, 15.766], [10.262, 6.853, 15.21], [5.769, 3.415, 16.063], [4.329, 4.759, 11.966], [7.444, 2.388, 18.613], [5.38, 10.419, 15.645], [0.403, 2.307, 16.444], [1.352, 3.572, 11.987], [8.158, 6.11, 12.148], [5.197, 8.949, 17.038], [5.191, 6.331, 16.812], [8.984, 8.429, 15.405], [1.346, 10.146, 13.031], [3.064, 2.719, 14.437], [5.014, 3.844, 17.817], [1.914, 4.269, 13.917], [6.517, 7.41, 19.203]]}, "run_times": ["melt and quench of 2 cells with the learned potential PET-MAD, 64 runs (166 atoms): 2,154 to 4,766 s each on 4 vCPUs (AMD EPYC, Intel Xeon).", "r²SCAN relaxation, 128 runs (166 atoms): 99 to 749 s each on 16 vCPUs (AMD EPYC, Intel Xeon).", "HSE06 single point, 4 runs (166 atoms): 464 to 892 s each on 16 vCPUs (AMD EPYC, Intel Xeon)."]}